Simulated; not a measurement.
{"formula": "MgNi6Sn", "space_group": "P-6m2", "property": "relaxed structure and formation energy", "method": {"name": "r²SCAN", "program": "dft", "known_error": "On magnetic metals in our tests, it missed measured formation enthalpies by 0.08 eV per atom and volumes by 2% on average. Its competing phases and elements may have used any of our builds. Put on one zero, their energies agreed within 0.13 meV per atom in nine of ten, but about one magnetic run in fifty ended in another state."}, "notes": ["A learned potential took the relaxation's first steps, and DFT finished it. No distortion of lower symmetry was looked for, except any that an order of spins or orbitals brings, so the crystal may be unstable against one.", "The values with spin–orbit coupling rest on a further run, with no atom moved and the spins started along c. All the others leave it out.", "The hull is built from a list of measured and predicted phases of these elements, in the same method. Most of those were relaxed by a learned potential and then loosely by DFT, which in a few left the potential's cell as it was.", "In our tests the cohesive energies of 22 transition metals missed by 0.4 eV per atom on average, and a compound carries its elements' errors in proportion.", "The states at the Fermi level are averaged over about 0.1 eV.", "A label such as Ni1 counts that element's sites, in the structure's order.", "The formation energy is relative to hcp Mg, ferromagnetic fcc Ni and grey Sn.", "Our list of phases has no other structure of this formula, so none was compared.", "r²SCAN puts grey tin, the reference for Sn, about 0.1 eV per atom too far below white tin, the metal (against the real difference in Mehl et al., arXiv:2010.07168). So a metal's formation energy can be about 0.1 eV too high for each Sn atom, as our fit to measured intermetallics also finds, with a wide scatter. That changes its energy above the hull only where elemental Sn is a competing phase."], "caution": "Some of these results are doubtful; see the notes after them.", "structure": {"cell": {"a": 5.221, "c": 4.147}, "sites": [["Mg", "1a", 0, 0, 0], ["Ni", "3j", 0.5096, 0.4904, 0], ["Ni", "3k", 0.826, 0.174, 0.5], ["Sn", "1d", "1/3", "2/3", 0.5]], "relaxed_in": "r²SCAN", "before_relaxation": {"source": "a calculated one from the Alexandria database", "space_group": "P-6m2", "cell": {"a": 5.273, "c": 4.197}, "sites": [["Mg", "1a", 0, 0, 0], ["Ni", "3j", 0.509, 0.491, 0], ["Ni", "3k", 0.8268, 0.1732, 0.5], ["Sn", "1d", "1/3", "2/3", 0.5]]}}, "values": {"formation_energy_eV_per_atom": -0.083, "energy_above_hull_meV_per_atom": 47, "cohesive_energy_eV_per_atom": 4.19, "band_gap_eV": 0.0, "states_at_fermi_level_per_eV_per_atom": 0.7, "unenhanced_sommerfeld_coefficient_mJ_per_K2_per_mol_of_atoms": 1.66, "density_g_per_cm3": 8.4, "volume_Å3_per_atom": 12.24, "magnetic_order": "antiferromagnetic", "kind_of_order_is_decided_in_this_method": false, "net_moment_μB_per_formula_unit": 0.0, "formation_energy_with_spin_orbit_eV_per_atom": -0.082, "band_gap_with_spin_orbit_eV": 0.0, "states_at_fermi_level_with_spin_orbit_per_eV_per_atom": 0.71, "dimensions_of_bonding": 3, "is_polar": false, "nearest_neighbours_Å": {"Ni–Ni": 2.46, "Mg–Ni": 2.6, "Ni–Sn": 2.61}, "neighbours": {"Mg": "12 Ni (6 at 2.60 and 6 at 2.61 Å) [anticuboctahedron]", "Ni1": "8 Ni (2 at 2.46, 4 at 2.52 and 2 at 2.76 Å), 2 Mg at 2.61 Å and 2 Sn at 2.62 Å [anticuboctahedron]", "Ni2": "8 Ni (2 at 2.50, 4 at 2.52 and 2 at 2.73 Å), 2 Mg at 2.60 Å and 2 Sn at 2.61 Å [anticuboctahedron]", "Sn": "12 Ni (6 at 2.61 and 6 at 2.62 Å) [anticuboctahedron]"}, "shortest_distances_of_other_pairs_Å": {"Mg–Sn": 3.66}, "lowest_mixture_of_other_formulas": [{"formula": "MgNi2", "space_group": "P6_3/mmc", "share_of_atoms": 0.375, "formation_energy_eV_per_atom": -0.167, "structure_is_from": "the Materials Project"}, {"formula": "Ni3Sn2", "space_group": "Pnma", "share_of_atoms": 0.312, "formation_energy_eV_per_atom": -0.215, "structure_is_from": "the Materials Project"}, {"formula": "Ni", "share_of_atoms": 0.312}], "energy_above_that_mixture_meV_per_atom": 47}, "notes_on_the_results": {"notes": ["The relaxed crystal is itself among the listed phases, one from Alexandria.", "The magnetic order is undecided, since the lowest states are too close to rank with confidence. DFT often gives a metal weak moments that the real one lacks, so this one's may not be real.", "In its magnetic order, a distortion strains the crystal by up to 0.4% and shifts atoms by up to 0.02 Å, which is averaged out in the structure that is given."]}, "run_times": {"relaxation_and_ground_state": ["The learned potential PET-OMat, first guess at the structure, which DFT may not use (8 atoms): 11 s on 4 vCPUs (AMD EPYC).", "r²SCAN single point, 11 runs: from 6 s (8 atoms, 441 k-points, light settings) to 8.2 min (16 atoms, 240 k-points, spin-polarised, light settings) on 4 vCPUs, summing to 12 min.", "r²SCAN single point (16 atoms, 600 k-points, spin-polarised): 5 s on one H100 GPU.", "r²SCAN relaxation, 2 runs (spin-polarised): 13 s (8 atoms, 441 k-points, 5 steps) and 16 s (16 atoms, 180 k-points, 4 steps) on 16 vCPUs (AMD EPYC).", "r²SCAN single point, 4 runs (spin-polarised, light settings): from 38 s (8 atoms, 441 k-points) to 8.9 min (16 atoms, 216 k-points) on 4 vCPUs, summing to 18 min.", "r²SCAN single point with band energies (16 atoms, 600 k-points, bands at 210 k-points, spin-polarised): 4.0 min on 4 vCPUs (Intel Xeon 6975P-C).", "r²SCAN single point with density of states (16 atoms, 108 k-points, 864-point k-mesh for the density of states, spin-polarised): 87 s on 4 vCPUs (AMD EPYC 9R45).", "r²SCAN+SOC single point with density of states (16 atoms, 108 k-points, 864-point k-mesh for the density of states): 31 s on one H100 GPU.", "Together these used 2.5 vCPU-hours and 36 s of an H100."]}}